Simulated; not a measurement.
{"formula": "Mg5Ag6", "space_group": "Immm", "property": "electric field gradients and quadrupole couplings", "method": {"name": "r²SCAN", "program": "dft", "known_error": "In our tests on 74 crystals, 83 quadrupole couplings of various elements lay typically 10% from the measured ones, and within 25% four times in five, though small ones can be far off."}, "notes": ["The gradients are for atoms at rest. Vzz is the tensor's principal value of largest size. A coupling is the size of eQVzz/h, for the isotope's tabulated quadrupole moment Q (Stone, IAEA, INDC(NDS)-0833, 2021). A site's number counts its element's sites in the structure's order."], "caution": "Some of these results are doubtful; see the notes after them.", "values": {"sites": {"Mg1": {"Vzz_1e21_V_per_m2": 0.75, "asymmetry": 0.57, "Vzz_axis": "along a", "isotope": "25Mg", "quadrupole_coupling_size_MHz": 3.61, "highest_NQR_line_MHz": 1.03}, "Mg2": {"Vzz_1e21_V_per_m2": -0.74, "asymmetry": 0.21, "Vzz_axis": "along a", "isotope": "25Mg", "quadrupole_coupling_size_MHz": 3.54, "highest_NQR_line_MHz": 1.05}, "Mg3": {"Vzz_1e21_V_per_m2": -0.16, "asymmetry": 0.63, "Vzz_axis": "along c", "isotope": "25Mg", "quadrupole_coupling_size_MHz": 0.747, "highest_NQR_line_MHz": 0.21}, "Ag1": {"Vzz_1e21_V_per_m2": 3.74, "asymmetry": 0.82}, "Ag2": {"Vzz_1e21_V_per_m2": 3.42, "asymmetry": 0.69}}}, "structure": {"cell": {"a": 4.624, "b": 6.501, "c": 13.693}, "sites": [["Mg", "2a", 0, 0, 0], ["Mg", "4i", 0, 0, 0.3131], ["Mg", "4j", 0.5, 0, 0.1628], ["Ag", "4h", 0, 0.2204, 0.5], ["Ag", "8l", 0, 0.2799, 0.1462]], "relaxed_in": "r²SCAN", "starting_structure": "a calculated one from the Alexandria database"}, "ground_state": {"method": "r²SCAN", "program": "dft", "energy_above_hull_meV_per_atom": 89, "magnetic_order": "none"}, "notes_on_the_results": {"notes": ["At Mg1, a coarser mesh of k-points changes the gradient by 6%.", "At Mg3, a coarser mesh of k-points changes the gradient by 11%.", "At Ag1 and Ag2, a coarser mesh of k-points may change the gradient by up to a quarter, or by 0.04 × 10²¹ V/m² where it is small.", "Where the asymmetry is near 1, Vzz's sign and axis say little."]}, "run_times": {"this_property": ["r²SCAN single point with electric field gradients, 2 runs (11 atoms): 11 s (480 k-points) and 14 s (960 k-points) on 16 vCPUs."]}}